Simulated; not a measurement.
{"formula": "AgCuSn2Te4", "space_group": "Fmm2", "property": "optical response and colour of a metal", "method": {"name": "r²SCAN+rVV10", "program": "dft", "known_error": "In our tests on 21 metals, its reflectance near 633 nm missed the measured one by 4 percentage points in the median, but by 19 to 28 in copper, TiN and AuAl₂, and in an earlier test by 38 in VN."}, "notes": ["The spectrum is that of independent particles, without local fields or spin–orbit coupling. The free electrons' damping isn't calculated, but taken as 0.1 eV. The transitions between bands are smeared by 0.1 eV, and their lifetimes, which would smooth peaks and dips, are left out.", "A reflectance is a flat surface's at normal incidence, and the colour is that of its mirror reflection in daylight. They and ε are means over polarisations. The film is free-standing and has that mean ε, and the sunlight is AM1.5G. The sphere is far smaller than the wavelength, and a value for a range is a mean over photon energy. The dip is the lowest clear local minimum from 390 to 750 nm, and its place is only rough.", "The lowest plasmon is taken as the first energy at which ε₁ rises through zero with an ε₂ under 2, or under 5 if that zero is sharp. The strongest peak of energy loss can lie far higher. Over 8 eV ε₁ often grazes zero, so the plasmon can be many eV wide, and another zero could have counted. Its energy hasn't been tested against measurement.", "The remaining notes are on the crystal's structure and ground state.", "r²SCAN+rVV10 puts Cu's and Ag's filled d levels too high, so such a compound's gap is typically 0.6 to 1.1 eV too narrow, and can close."], "values": {"unscreened_plasma_energy_of_free_electrons_eV": 2.73, "least_unscreened_plasma_energy_over_polarisations_eV": 1.28, "polarisation_of_plasmon_and_onset": "along b", "lowest_plasmon_eV": 14.11, "interband_onset_eV": null, "reflectance_percent": {"450 nm": 38, "550 nm": 34, "633 nm": 37, "650 nm": 38}, "permittivity_at_633_nm": {"ε1": 7.6, "ε2": 6.9}, "dip_in_reflectance": {"wavelength_nm": 550, "reflectance_percent": 34}, "interband_ε2": {"0.5 eV": 7.4, "0.75 eV": 7.7, "1 eV": 9.5, "1.25 eV": 8.8, "1.5 eV": 6.8, "2 eV": 6.8, "3 eV": 9.4, "5 eV": 9.7}, "colour_CIELAB": {"L*": 65, "a*": 4, "b*": -4, "C*": 5}, "sunlight_absorbed_by_an_opaque_piece_percent": 61, "daylight_through_a_10_nm_film_percent": 46, "width_of_hyperbolic_range_eV": 0.42, "absorption_of_a_small_sphere_in_water_um2_per_um3": {"400 to 700 nm": 12, "700 to 1350 nm": 5.0}, "mean_interband_ε2_from_800_to_2500_nm": 8.1}, "structure": {"cell": {"a": 8.866, "b": 10.718, "c": 10.409}, "sites": [["Ag", "4a", 0, 0, 0], ["Cu", "4a", 0, 0, 0.5017], ["Sn", "8b", 0.25, 0.25, 0.2394], ["Te", "8c", 0, 0.2328, 0.4162], ["Te", "8d", 0.2365, 0, 0.6409]], "relaxed_in": "r²SCAN+rVV10", "starting_structure": "a calculated one from the Alexandria database"}, "ground_state": {"method": "r²SCAN+rVV10", "program": "dft", "energy_above_hull_meV_per_atom": 109, "magnetic_order": "none"}, "notes_on_the_results": {"notes": ["The free electrons' plasma energy is 2.73 eV (1.3 along a, 4.4 along b and 1.3 along c). The plasmon is given for light polarised along b, where the crystal conducts best. That polarisation's ε₁ first rises through zero at 2.05 eV, but with an ε₂ of 7.2 that is too damped to count as a plasmon. The lowest zero that is sharp, or has little loss, is the plasmon at 14.11 eV.", "Up to 8 eV, the mean ε₂ of the transitions between bands has local peaks of 9.5 at 1.0 eV and 13 at 3.6 eV. For light polarised along b, the ε₂ of the transitions between bands is already over 1 at 0.3 eV, the lowest energy that is looked at, so no onset is given. A clear window, in which it stays under 1 just above the plasmon, is looked for only where the plasmon lies under 5 eV.", "At 633 nm, by axis, ε is 13 + 8.5i along a, −1.4 + 7.4i along b and 11 + 4.7i along c. Depending on the polarisation, it reflects 38% along a, 42% along b and 31% along c, a contrast of 11 points.", "The absorption of a small sphere of it in water has no strong, clear peak between 0.5 and 5 eV, but rises to 53 μm² per μm³ by 5 eV. The sphere's plasmon needs ε₁ near −3.5 and a small ε₂.", "From 0.43 eV to 0.85 eV the crystal is hyperbolic: ε₁ is negative for one polarisation and positive for another, and in both larger in size than ε₂. The loss matters least at 0.63 eV, where ε is 11 + 4.1i along a, −50 + 18i along b and 10 + 3.7i along c. Its lower end is set by the positive ε₁, and just beyond it ε is 5.0 + 5.3i along a. Its upper end is set by the negative ε₁, and just beyond it ε is −17 + 17i along b."]}, "run_times": {"this_property": ["r²SCAN+rVV10 single point with independent-particle optics (8 atoms, 288 k-points, 144-point k-mesh for the optics, 133 bands, k·p interpolation between the k-points): 1.8 min on 4 vCPUs (AMD EPYC)."]}}